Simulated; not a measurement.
{"formula": "Sr3Pt2Ga4", "space_group": "C2/m", "property": "relaxed structure and formation energy", "method": {"name": "r²SCAN", "program": "our DFT code", "known_error": "On alloys and other crystals with few anions or none in our tests, it missed measured formation enthalpies by 0.05 eV per atom and volumes by 1.5% on average. Its competing phases and elements may have used any of our builds. Put on one zero, their energies agreed within 0.13 meV per atom in nine of ten, but about one magnetic run in fifty ended in another state."}, "notes": ["A learned potential took the relaxation's first steps, and DFT finished it. No distortion of lower symmetry was looked for, except any that an order of spins or orbitals brings, so the crystal may be unstable against one.", "The values with spin–orbit coupling rest on a further run, with no atom moved. All the others leave it out. In our tests on six compounds, our DFT code and VASP differed by 0.01 eV per atom on average in the coupling's effect on the formation energy.", "The hull is built from a list of measured and predicted phases of these elements, in the same method. Most of those were relaxed by a learned potential and then loosely by DFT, which in a few left the potential's cell as it was.", "In our tests the cohesive energies of 22 transition metals missed by 0.4 eV per atom on average, and a compound carries its elements' errors in proportion.", "The states at the Fermi level are averaged over about 0.1 eV.", "A label such as Sr1 counts that element's sites, in the structure's order.", "The formation energy is relative to fcc Sr (ferromagnetic in r²SCAN, unlike the real metal; the moments lower that metal by about 8 meV per Sr atom), fcc Pt and α-Ga.", "Our list of phases has no other structure of this formula, so none was compared."], "values": {"formation_energy_eV_per_atom": -0.776, "energy_above_hull_meV_per_atom": 38, "cohesive_energy_eV_per_atom": 3.9, "band_gap_eV": 0.0, "states_at_fermi_level_per_eV_per_atom": 0.53, "unenhanced_sommerfeld_coefficient_mJ_per_K2_per_mol_of_atoms": 1.25, "density_g_per_cm3": 7.13, "volume_Å3_per_atom": 24.13, "magnetic_order": "none", "formation_energy_with_spin_orbit_eV_per_atom": -0.762, "band_gap_with_spin_orbit_eV": 0.0, "states_at_fermi_level_with_spin_orbit_per_eV_per_atom": 0.53, "dimensions_of_bonding": 3, "is_polar": false, "nearest_neighbours_Å": {"Pt–Ga": 2.5, "Sr–Ga": 3.26}, "neighbours": {"Sr1": "8 Ga (4 at 3.32, 2 at 3.36 and 2 at 3.75 Å), 4 Pt at 3.59 Å and 4 Sr at 4.10 Å", "Sr2": "8 Ga at 3.26 to 3.53 Å, 3 Pt (1 at 3.27 and 2 at 3.30 Å) and 3 Sr (1 at 3.56 and 2 at 4.10 Å) [1 more Pt at 3.86 Å]", "Pt": "4 Ga (2 at 2.50, 1 at 2.52 and 1 at 2.66 Å) and 5 Sr (1 at 3.27, 2 at 3.30 and 2 at 3.59 Å)", "Ga1": "3 Pt (2 at 2.50 and 1 at 2.66 Å), 2 Ga at 3.16 Å and 6 Sr at 3.33 to 3.75 Å", "Ga2": "1 Pt at 2.52 Å, 2 Ga at 2.56 Å and 6 Sr at 3.26 to 3.36 Å"}, "lowest_mixture_of_other_formulas": [{"formula": "SrPtGa", "space_group": "P2_13", "share_of_atoms": 0.667, "formation_energy_eV_per_atom": -0.92, "structure_is_from": "Alexandria"}, {"formula": "SrGa2", "space_group": "P6/mmm", "share_of_atoms": 0.333, "formation_energy_eV_per_atom": -0.602, "structure_is_from": "the Materials Project"}], "energy_above_that_mixture_meV_per_atom": 38}, "structure": {"cell": {"a": 11.553, "b": 4.312, "c": 9.228, "beta": 109.12}, "sites": [["Sr", "2a", 0, 0, 0], ["Sr", "4i", 0.3917, 0, 0.3113], ["Pt", "4i", 0.3268, 0, 0.6955], ["Ga", "4i", 0.1477, 0, 0.427], ["Ga", "4i", 0.2708, 0, 0.9376]], "relaxed_in": "r²SCAN", "before_relaxation": {"source": "a calculated one from the Alexandria database", "space_group": "C2/m", "cell": {"a": 11.572, "b": 4.362, "c": 9.286, "beta": 109.44}, "sites": [["Sr", "2a", 0, 0, 0], ["Sr", "4i", 0.3881, 0, 0.3113], ["Pt", "4i", 0.3303, 0, 0.696], ["Ga", "4i", 0.1427, 0, 0.4279], ["Ga", "4i", 0.2722, 0, 0.9375]]}}, "notes_on_the_results": {"notes": ["The relaxed crystal is itself among the listed phases, one from Alexandria.", "No moments survive from a start with parallel spins."]}, "run_times": {"relaxation_and_ground_state": ["The learned potential PET-MAD, first guess at the structure, which DFT may not use (9 atoms): 11 s on 4 vCPUs (AMD EPYC).", "Our DFT code, r²SCAN single point, 2 runs (9 atoms): 10 s (180 k-points, light settings) and 17 s (48 k-points, spin-polarised) on 4 vCPUs (AMD EPYC).", "Our DFT code, r²SCAN single point, 2 runs (9 atoms): 9 s (180 k-points, spin-polarised, light settings) and 12 s (480 k-points) on 16 vCPUs (AMD EPYC).", "Our DFT code, r²SCAN relaxation (9 atoms, 200 k-points, 7 steps): 12 s on 16 vCPUs (AMD EPYC).", "Our DFT code, r²SCAN single point with band energies (9 atoms, 240 k-points, bands at 282 k-points): 23 s on 16 vCPUs (AMD EPYC).", "Our DFT code, r²SCAN single point with density of states (9 atoms, 108 k-points, 864-point k-mesh for the density of states): 10 s on 16 vCPUs (AMD EPYC).", "Our DFT code, r²SCAN+SOC single point with density of states (9 atoms, 108 k-points, 864-point k-mesh for the density of states): 44 s on 16 vCPUs (AMD EPYC).", "Together these used 32 vCPU-minutes."]}}